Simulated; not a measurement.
{"formula": "Ta6W", "space_group": "C2/m", "property": "electric field gradients and quadrupole couplings", "method": {"name": "r²SCAN", "program": "dft", "known_error": "In our tests on 74 crystals, 83 quadrupole couplings of various elements lay typically 10% from the measured ones, and within 25% four times in five, though small ones can be far off."}, "notes": ["The gradients are for atoms at rest. Vzz is the tensor's principal value of largest size. A coupling is the size of eQVzz/h, for the isotope's tabulated quadrupole moment Q (Stone, IAEA, INDC(NDS)-0833, 2021). A site's number counts its element's sites in the structure's order.", "Spin–orbit coupling is left out, which can move the gradients at and beside Ta and W. In our tests it moved some heavy elements' by next to nothing, and Bi's in Bi₂Se₃ by over half.", "We haven't compared a gradient at W with measurement, so the known error doesn't cover it."], "caution": "Some of these results are doubtful; see the notes after them.", "structure": {"cell": {"a": 10.393, "b": 3.265, "c": 7.381, "beta": 98.26}, "sites": [["Ta", "4i", 0.1432, 0, 0.4326], ["Ta", "4i", 0.2932, 0, 0.8603], ["Ta", "4i", 0.4287, 0, 0.278], ["W", "2a", 0, 0, 0]], "relaxed_in": "r²SCAN", "starting_structure": "a guess, made by putting other elements into another crystal's structure, and relaxing or resizing it with learned potentials"}, "values": {"sites": {"Ta1": {"Vzz_1e21_V_per_m2": 1.62, "asymmetry": 0.44, "Vzz_axis": "at 48° to its shortest bond (to Ta)", "isotope": "181Ta", "quadrupole_coupling_size_MHz": 124, "highest_NQR_line_MHz": 26.0}, "Ta2": {"Vzz_1e21_V_per_m2": -4.0, "asymmetry": 0.61, "Vzz_axis": "at 37° to its shortest bond (to W)", "isotope": "181Ta", "quadrupole_coupling_size_MHz": 306, "highest_NQR_line_MHz": 63.1}, "Ta3": {"Vzz_1e21_V_per_m2": -4.19, "asymmetry": 0.73, "Vzz_axis": "at 38° to its shortest bond (to W)", "isotope": "181Ta", "quadrupole_coupling_size_MHz": 321, "highest_NQR_line_MHz": 65.0}, "W": {"Vzz_1e21_V_per_m2": 2.97, "asymmetry": 0.85}}}, "ground_state": {"method": "r²SCAN", "program": "dft", "energy_above_hull_meV_per_atom": 7, "magnetic_order": "none"}, "notes_on_the_results": {"notes": ["At Ta1, a coarser mesh of k-points changes the gradient by 10%.", "By Löwdin's projections, Ta1's d orbitals hold 4.14 electrons, and dxy + dx²−y² − (dxz + dyz)/2 − dz² is −0.02, with z along the axis of Vzz; Ta2's d orbitals hold 4.09 electrons, and dxy + dx²−y² − (dxz + dyz)/2 − dz² is +0.01, with z along the axis of Vzz; Ta3's d orbitals hold 4.10 electrons, and dxy + dx²−y² − (dxz + dyz)/2 − dz² is −0.01, with z along the axis of Vzz. These counts move charge from anions to cations, so they compare only between sites with like neighbours, and to about 0.03 electron. A positive imbalance makes Vzz more positive, but uneven p orbitals, which aren't counted, often outweigh it.", "At W, a coarser mesh of k-points may change the gradient by up to a quarter, or by 0.04 × 10²¹ V/m² where it is small.", "Where the asymmetry is near 1, Vzz's sign and axis say little.", "The remaining notes are on the crystal's structure and ground state.", "Learned potentials relaxed some other structures of this formula and put them higher, and DFT didn't calculate them, so one may still be lower."]}, "run_times": {"this_property": ["r²SCAN single point with electric field gradients, 2 runs (7 atoms): 11 s (1,620 k-points) and 24 s (3,750 k-points) on 16 vCPUs (AMD EPYC).", "r²SCAN single point (7 atoms, 750 k-points): 8 s on 16 vCPUs (AMD EPYC).", "Together these used 11 vCPU-minutes."]}}